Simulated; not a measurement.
{"formula": "CsCo2P2", "space_group": "I4/mmm", "property": "optical response and colour of a metal", "method": {"name": "r²SCAN", "program": "dft", "known_error": "In our tests on 21 metals, its reflectance near 633 nm missed the measured one by 4 percentage points in the median, but by 19 to 28 in copper, TiN and AuAl₂, and in an earlier test by 38 in VN."}, "notes": ["The spectrum is that of independent particles, without local fields or spin–orbit coupling. The free electrons' damping isn't calculated, but taken as 0.1 eV. The transitions between bands are smeared by 0.1 eV, and their lifetimes, which would smooth peaks and dips, are left out.", "A reflectance is a flat surface's at normal incidence, and the colour is that of its mirror reflection in daylight. They and ε are means over polarisations. The film is free-standing and has that mean ε, and the sunlight is AM1.5G. The sphere is far smaller than the wavelength, and a value for a range is a mean over photon energy. The dip is the lowest clear local minimum from 390 to 750 nm, and its place is only rough.", "The lowest plasmon is taken as the first energy at which ε₁ rises through zero with an ε₂ under 2, or under 5 if that zero is sharp. The strongest peak of energy loss can lie far higher. Over 8 eV ε₁ often grazes zero, so the plasmon can be many eV wide, and another zero could have counted. Its energy hasn't been tested against measurement."], "structure": {"cell": {"a": 3.67, "c": 14.594}, "sites": [["Cs", "2a", 0, 0, 0], ["Co", "4d", 0, 0.5, 0.25], ["P", "4e", 0, 0, 0.3309]], "relaxed_in": "r²SCAN", "starting_structure": "a calculated one from the Materials Cloud three-dimensional crystals database, as copied in the data set Massive Atomic Diversity"}, "values": {"unscreened_plasma_energy_of_free_electrons_eV": 3.19, "least_unscreened_plasma_energy_over_polarisations_eV": 1.02, "polarisation_of_plasmon_and_onset": "across c", "lowest_plasmon_eV": 13.41, "interband_onset_eV": null, "reflectance_percent": {"450 nm": 31, "550 nm": 45, "633 nm": 46, "650 nm": 45}, "permittivity_at_633_nm": {"ε1": 5.7, "ε2": 18}, "dip_in_reflectance": {"wavelength_nm": 400, "reflectance_percent": 30}, "interband_ε2": {"0.5 eV": 9.2, "0.75 eV": 7.6, "1 eV": 7.6, "1.25 eV": 6.3, "1.5 eV": 8.2, "2 eV": 18, "3 eV": 5.7, "5 eV": 4.2}, "colour_CIELAB": {"L*": 73, "a*": -4, "b*": 15, "C*": 16}, "sunlight_absorbed_by_an_opaque_piece_percent": 60, "daylight_through_a_10_nm_film_percent": 35, "width_of_hyperbolic_range_eV": 0.24, "absorption_of_a_small_sphere_in_water_um2_per_um3": {"400 to 700 nm": 19, "700 to 1350 nm": 6.4}, "mean_interband_ε2_from_800_to_2500_nm": 7.5}, "ground_state": {"method": "r²SCAN", "program": "dft", "energy_above_hull_meV_per_atom": 0, "magnetic_order": "none"}, "notes_on_the_results": {"notes": ["The free electrons' plasma energy is 3.19 eV (3.8 across c and 1.0 along c). The plasmon is given for light polarised across c, where the crystal conducts best. That polarisation's ε₁ first rises through zero at 1.05 eV, but with an ε₂ of 9.7 that is too damped to count as a plasmon. The lowest zero that is sharp, or has little loss, is the plasmon at 13.41 eV. By axis, the lowest plasmons are: none under 8 eV (a zero at 1.05 eV is too damped) across c and 2.57 eV (a zero at 0.39 eV is too damped) along c.", "Up to 8 eV, the mean ε₂ of the transitions between bands has local peaks of 18 at 2.0 eV and 7.3 at 6.2 eV. For light polarised across c, the ε₂ of the transitions between bands is already over 1 at 0.3 eV, the lowest energy that is looked at, so no onset is given. A clear window, in which it stays under 1 just above the plasmon, is looked for only where the plasmon lies under 5 eV.", "At 633 nm, by axis, ε is 4.9 + 23i across c and 7.2 + 8.7i along c. Depending on the polarisation, it reflects 53% across c and 34% along c, a contrast of 19 points.", "Between 0.5 and 5 eV, a small sphere of it in water absorbs with its most prominent peak at 4.88 eV, where its cross-section for each volume is 64 μm² per μm³ and ε is −0.59 + 3.6i for the polarisation that absorbs most. The sphere's plasmon needs ε₁ near −3.5 and a small ε₂.", "From 0.49 eV to 0.73 eV the crystal is hyperbolic: ε₁ is negative for one polarisation and positive for another, and in both larger in size than ε₂. The loss matters least at 0.60 eV, where ε is −26 + 16i across c and 7.3 + 4.7i along c. Its lower end is set by the positive ε₁, and just beyond it ε is 5.0 + 5.0i along c. Its upper end is set by the negative ε₁, and just beyond it ε is −12 + 13i across c."]}, "run_times": {"this_property": ["r²SCAN single point with independent-particle optics (5 atoms, 576 k-points, 39 empty bands): 2.5 min on 4 vCPUs (AMD EPYC)."]}}